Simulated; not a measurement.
{"formula": "Pb2CuNpS5", "space_group": "Cmc2_1", "property": "refractive index and optical absorption", "method": {"name": "r²SCAN by independent particles, moved to HSE06's gap, without excitons, local fields, phonons or spin–orbit coupling", "program": "dft", "known_error": "We have no test on magnets, and in our tests on 54 other crystals with direct gaps over 1.2 eV, it missed the refractive index measured below the gap by 3% on average."}, "notes": ["Spin–orbit coupling, which is left out, splits a partly filled f shell, and may change the gap and this spectrum markedly.", "The onsets share the error of HSE06's gap. We have no test on such magnets, and in our tests on four magnetic dioxides of actinides HSE06 missed the measured gap by 0.3 eV on average.", "Coordinates of k are in the reciprocal axes of the conventional cell.", "The remaining notes are on the crystal's structure and ground state.", "A partly filled 5f shell has several states in r²SCAN, and a calculation can end in one that is up to 0.1 eV per atom above the lowest, with another gap and another ranking of the magnetic orders.", "The ground state's moments on neptunium are the spins alone, without the orbital moments that spin–orbit coupling brings. The real moments on neptunium, and their order, may be quite different, or they may vanish.", "r²SCAN puts the filled 5f levels of neptunium too high and the empty ones too low, so the real gap may be much wider than r²SCAN's.", "r²SCAN can choose the wrong magnetic order, or give one to a crystal that really has none."], "caution": "Some of these results are doubtful; see the notes after them.", "structure": {"cell": {"a": 3.959, "b": 16.921, "c": 12.682}, "sites": [["Pb", "4a", 0, 0.0857, 0], ["Pb", "4a", 0, 0.1251, 0.3397], ["Cu", "4a", 0, 0.4345, 0.2382], ["Np", "4a", 0, 0.2007, 0.6424], ["S", "4a", 0, 0.0477, 0.6443], ["S", "4a", 0, 0.2903, 1.0021], ["S", "4a", 0, 0.3037, 0.2833], ["S", "4a", 0, 0.3543, 0.6646], ["S", "4a", 0, 0.4963, 0.8913]], "relaxed_in": "r²SCAN", "starting_structure": "a calculated one from the Alexandria database"}, "values": {"refractive_index_at_long_wavelengths": 3.43, "electronic_permittivity": 11.8, "refractive_index_at_589_nm": 3.0, "refractive_index_at_589_nm_by_polarisation": {"along a": 2.85, "along b": 3.11, "along c": 3.03}, "birefringence_at_long_wavelengths": 0.51, "birefringence_at_589_nm": 0.264, "abbe_number": null, "onset_of_direct_absorption_at_1_per_μm_eV": 0.86, "onset_above_band_gap_eV": 0.38, "onset_of_direct_absorption_at_10_per_μm_eV": 1.28, "direct_absorption_at_589_nm_per_μm": 17, "efficiency_of_an_ideal_solar_cell_0.5_μm_thick_by_direct_absorption_percent": 10.2}, "ground_state": {"method": "r²SCAN", "program": "dft", "energy_above_hull_meV_per_atom": 49, "magnetic_order": "ferromagnetic", "kind_of_order_is_decided_in_this_method": false}, "notes_on_the_results": {"notes": ["Every transition is moved up by 0.44 eV, which makes the least direct gap 0.86 eV, as in HSE06. The band gap in HSE06 is 0.47 eV, and without phonons nothing is absorbed between the two.", "The transition across r²SCAN's least direct gap, at the zone-boundary point k = (0, 1, 0), is weak: its Kane energy 2|p|²/m is 0.17 eV, as a mean over polarisations (0.00 along a, 0.52 along b and 0.00 along c). The first transition at that point whose mean Kane energy is 1 eV or more lies 1.76 eV higher.", "Some polarisation reaches 1 per μm at 0.86 eV, and at 1.03 eV all of them do, a spread of 0.17 eV. By axis, it is first reached at 1.03 eV along a, 0.86 eV along b and 0.96 eV along c.", "Up to 8 eV, the mean ε₂, smoothed by 0.1 eV, has peaks of 7.3 at 1.8 eV and 13 at 4.1 eV.", "Light of 589 nm lies above the direct gap, so the index there is the real part of a complex one, which we haven't tested and which can change fast with the wavelength. The mean index rises by 0.2383 from 656 to 486 nm, for an Abbe number of 8.4, which doesn't count, since the crystal absorbs at or near those wavelengths.", "The mean indices, the absorption, its onsets and the efficiency are from n and k averaged over the three principal polarisations, whose permittivities are the eigenvalues of the complex tensor. The electronic permittivity is the mean of those eigenvalues in the static limit, and so needn't be the mean index squared. At 589 nm the three polarisations have indices of 2.85, 3.03 and 3.11, and coefficients 4πk/λ of 20, 10 and 20 per μm. Where the polarisations differ much, a real film or powder can be far from their mean, depending on its grains' size and orientation.", "Sunlight (AM1.5G) offers 66.8 mA/cm² above the band gap of 0.47 eV, of which a film 500 nm thick on a mirror, with no reflection at its front, absorbs 51.7 by direct transitions. With only the radiative loss of a perfect absorber with that gap, a film's efficiency would be 10.2%. That is as uncertain as the absorption near the edge.", "The shift exceeds the gap that it corrects, so the strength of the absorption near the edge is uncertain. Where that absorption is strong, the index is uncertain too, even at long wavelengths. A first run for the transitions at the least direct gap, which isn't listed, settled in another electronic state. It was repeated from the ground state's saved density, and its time includes finding that density again. That density is from an SCF without the optical output, with a smearing of 0.05 eV, starting moments of up to 2.56 μB (the ground state's reach 2.56) and the setting mixing: {negative_modes: turned}. The listed iterations are the optical run's alone. In a magnet one shift for all transitions is crude, and those within an ion's own shell, which colour many such crystals, are missing. With Pb and Np, spin–orbit coupling could lower the edge by anything from almost nothing to about 1.2 eV, and no value from this spectrum is corrected for that. If p, d or f levels of Pb and Np form a band edge, spin–orbit coupling mixes them, which can brighten a weak or forbidden transition, though not one that parity forbids, and can shrink the spread between polarisations. r²SCAN misplaces the f levels of Np, so the transitions from or to them are unreliable.", "The remaining notes are on the crystal's structure and ground state.", "The magnetic order is undecided, since the lowest states are too close to rank with confidence.", "The magnetic order is in doubt, since the runs that ranked the orders may have filled the orbitals differently."]}, "run_times": {"this_property": ["HSE06 single point with band energies, 5 runs (18 atoms, 20 k-points, spin-polarised): from 13 min to 22 min (both of those: bands at 3 k-points) on 16 vCPUs (Intel Xeon), summing to 94 min.", "PBEsol+U single point, 2 runs (18 atoms, 10 k-points, spin-polarised): 84 s to 7.6 min each on 4 vCPUs (Intel Xeon).", "PBEsol+U search for the lowest filling of the orbitals (18 atoms, 10 k-points, spin-polarised, light settings): 24 min on 4 vCPUs (Intel Xeon).", "r²SCAN single point with independent-particle optics (18 atoms, 240 k-points, 103 empty bands, k·p interpolation between the k-points, spin-polarised): 22 min on 32 vCPUs (Intel Xeon).", "r²SCAN single point with independent-particle optics (18 atoms, 240 k-points, 1 k-point for the optics, 47 empty bands, spin-polarised): 13 min on 16 vCPUs (Intel Xeon).", "Together these used 43 vCPU-hours."]}}